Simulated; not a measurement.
{"formula": "FeNbO4", "space_group": "C2/m", "property": "orbital make-up of the electronic states", "method": {"name": "r²SCAN+U (U = 2.5 eV on Fe), with Löwdin's projections of the states", "program": "our DFT code", "known_error": "In our tests on eleven compounds of Cr to Ni, VASP's U, which acts on other orbitals than our DFT code's, gave the d states 1 to 9 points more of the valence edge, in one made the lowest empty state another band's, and moved the d states' centre up by up to 0.4 eV and the anion's p down by up to 0.6 in the five where those were compared, while another choice of orbitals often changes a share by 10 to 60% of itself."}, "notes": ["Our DFT code projects the states on free atoms' orbitals, made orthogonal by Löwdin's method, and our own script averages over energy, so counts and shares are approximate.", "A shell's centre is the mean energy of the middle 80% of its filled states, over all its element's atoms, and its marks are the means around their 10% and 90% points. Its count includes its share of the bonds, so a formally empty shell has one too.", "What a shell has below the lowest energy that is counted, as in the 2s bands of N, O and F, is left out, so its count can be short.", "Energies are from the valence-band top, and states are counted down to −12 eV. A shell may have gaps between its marks, so its centre is a mean and needn't be a level. Weight in a distant band can pull a mark far out, and the centre too.", "The U lowers the filled states of the shell that it acts on and raises the empty ones, so these figures depend on its size.", "The shares of the highest filled and the lowest empty state are means over any states that are degenerate with them. Those within 0.3 eV can differ, since a flatter band nearby can outweigh that state.", "The rest of the states lies in shells that aren't named, such as most elements' outer s, or in no orbital, as between the atoms. Most metals' empty p shells aren't projected on, so their neighbours' counts and shares take in part of that weight.", "The remaining notes are on the crystal's structure and ground state.", "In our tests on oxides, the gap in r²SCAN with a U missed measured ones by 0.5 eV on average, and was about as often too wide as too narrow.", "r²SCAN+U can choose the wrong magnetic order, or give one to a crystal that really has none."], "structure": {"cell": {"a": 12.549, "b": 3.838, "c": 6.694, "beta": 107.54}, "sites": [["Fe", "4i", 0.1985, 0, 0.3103], ["Nb", "4i", 0.1032, 0, 0.7279], ["O", "4i", 0.054, 0, 0.3657], ["O", "4i", 0.137, 0, 0.0091], ["O", "4i", 0.2568, 0, 0.6472], ["O", "4i", 0.3651, 0, 0.2988]], "relaxed_in": "r²SCAN+U (U = 2.5 eV on Fe)", "starting_structure": "a calculated one from the Materials Project"}, "values": {"filled_shells": {"Fe 3d": {"electrons_per_atom": 5.6, "centre_eV": -5.49, "lower_mark_eV": -6.7, "upper_mark_eV": -1.6}, "Nb 4d": {"electrons_per_atom": 2.5, "centre_eV": -3.73, "lower_mark_eV": -5.5, "upper_mark_eV": -1.8}, "O 2p": {"electrons_per_atom": 5.0, "centre_eV": -2.55, "lower_mark_eV": -5.2, "upper_mark_eV": -0.7}}, "shares_within_0.3_eV_of_the_valence_band_top_percent": {"O 2p": 77, "Fe 3d": 18, "Nb 4d": 2, "the rest": 3}, "shares_within_0.3_eV_of_the_conduction_band_bottom_percent": {"Fe 3d": 82, "Nb 4d": 10, "O 2p": 6, "the rest": 1}, "shares_of_the_highest_filled_state_percent": {"O 2p": 79, "Fe 3d": 17, "Nb 4d": 1, "the rest": 3}, "shares_of_the_lowest_empty_state_percent": {"Fe 3d": 69, "Nb 4d": 23, "O 2p": 6, "the rest": 1}}, "ground_state": {"method": "r²SCAN+U", "program": "our DFT code", "energy_above_hull_meV_per_atom": 0, "magnetic_order": "antiferromagnetic"}, "run_times": {"this_property": ["Our DFT code, r²SCAN+U single point with density of states (24 atoms, 80 k-points, 720-point k-mesh for the density of states, spin-polarised): 2.0 min on 16 vCPUs (AMD EPYC)."]}}